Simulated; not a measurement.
{"formula": "GaTe", "space_group": "C2/m", "property": "sound speeds, the Debye temperature, and rough estimates of the thermal conductivity", "method": {"name": "Christoffel's equation for sound, starting from the crystal as relaxed in PBE+D3", "program": "dft", "run_in": "PBE+D3", "by_quantity": ["Debye temperature, longitudinal speed of sound, transverse speed of sound: PBE+D3, from the elastic constants"], "in_general": "The elastic constants, from strained cells in the ground state's own method, give the speeds and the Debye temperature. Cahill's model gives the conductivity of a glass, and Slack's formula a rough one for the crystal, with no scattering calculated and the anharmonicity guessed from Poisson's ratio. In our test on 51 measured crystals, with r²SCAN's elastic constants, Slack's was typically off by a factor of 2.6, either way. The ground state's own program gives the stresses. Our own scripts fit the elastic constants to them, and apply the published formulas."}, "values": {"longitudinal_sound_speed_of_a_polycrystal_in_km/s": 2.93, "shear_sound_speed_of_a_polycrystal_in_km/s": 1.72, "Debye_mean_of_the_sound_speeds_in_km/s": 1.82, "highest_sound_speed_in_any_direction_in_km/s": 3.72, "lowest_sound_speed_in_any_direction_in_km/s": 1.18, "acoustic_impedance_of_a_polycrystal_in_MRayl": 16.2, "Debye_temperature_from_the_elastic_constants_in_K": 175, "least_lattice_thermal_conductivity_at_300_K_by_Cahill's_model_in_W/(m_K)": 0.36, "lattice_thermal_conductivity_at_300_K_by_Slack's_formula_in_W/(m_K)": 1.6}, "structure": {"cell": {"a": 17.157, "b": 4.102, "c": 10.368, "beta": 102.96}, "sites": [["Ga", "4i", 0.0636, 0, 0.0824], ["Ga", "4i", 0.2576, 0, 0.7013], ["Ga", "4i", 0.3635, 0, 0.5792], ["Te", "4i", 0.0381, 0, 0.3303], ["Te", "4i", 0.3447, 0, 0.3177], ["Te", "4i", 0.3413, 0, 0.9523]], "relaxed_in": "PBE+D3", "starting_structure": "a measured one from the Crystallography Open Database"}, "notes_on_the_results": {"notes": ["Sound, from the elastic constants by the DFT code's PBE+D3: in a polycrystal 2.93 km/s lengthwise and 1.72 in shear, from a bulk modulus of 25.8 GPa, a shear modulus of 16.3 GPa and a density of 5.53 g/cm³. Its acoustic impedance is 16.2 MRayl.", "The three waves' speeds in km/s are 2.61, 2.11 and 1.35 along a; 3.70, 2.27 and 1.18 along b; 3.45, 1.36 and 1.25 along c. Over all directions they range from 1.18 to 3.72.", "Debye temperature: 175 K, from a mean speed of 1.82 km/s, which is over the single crystal's directions and weights the slowest waves most.", "Cahill's model gives 0.36 W/(m K) at 300 K for the conductivity that its lattice would have as a glass, which is roughly the least that it could have.", "Slack's formula gives 1.6 W/(m K) at 300 K, for 12 atoms in the primitive cell and a Grüneisen parameter of 1.45, which is only guessed from Poisson's ratio, 0.24. No scattering of phonons was calculated."]}, "run_times": {"this_calculation": ["PBE+D3 relaxation in a fixed cell for the elastic constants, 9 runs (12 atoms, 160 k-points): from 27 s to 2.3 min (both of those: 5 steps) on 16 vCPUs, summing to 11 min.", "PBE+D3 single point for the elastic constants (12 atoms, 160 k-points): 19 s on 4 vCPUs (Intel Xeon).", "Together these used 3.0 vCPU-hours."]}}